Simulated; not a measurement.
{"material": "Cmcm CrB(021) on Pnma NiGe(001)", "family": "joints between two conductors", "design": {"substrate": "NiGe", "film": "CrB", "fit": 1}, "method": "One abrupt interface between two stoichiometric slabs in vacuum, at 0 K, with the film strained to the substrate. Indices are on the axes of each space group's standard setting. Each crystal was relaxed beforehand in r²SCAN+rVV10 in VASP. The learned potential PET-MAD ranked its faces and endings, and with D3 chose the arrangement, and but for magnetic metals and some other magnets set the film's thinning and inner displacements and each slab's far face, which DFT holds as they are. r²SCAN+rVV10 in our DFT code (PAW, 480 eV, dipole correction) relaxed up to 6 Å on each side of the interface, and the same atoms of each slab alone, for up to three pairs of endings. The values are those of the pair with the highest work of separation less the cost of its two cuts, which is the potential's less what the bare slabs gain in DFT.", "check_against_measurements": {"summary": "The works were compared with published values for 30 pairs. The 6 pairs of solid elements, whose values rest on estimated surface energies, were 0.27 J/m² off (root mean square), but the 24 of a metal on a carbide, nitride or boride, mostly measured as liquid drops and then raised by 28% (the median by which the solid metals' calculated surface energies exceed their liquids' measured surface tensions), were 1.3 J/m² too high on average, and their differences hardly beat predicting none (1.15 against 1.26 J/m²). The work functions of 41 faces, nearly all of elements, were 0.31 eV off, and 0.11 eV too low on average. Works between other compounds, and the distance, are unchecked. About a fifth of the library was added after this comparison: most of its magnets, ordered alloys and semimetals, every crystal of over 24 atoms, and those with Pr, Nd or a noble gas.", "properties": {"work of separation": {"bar": "missed, with an error in a change of 1.18 J/m², against a bar of 0.45 and 1.44 for predicting no change", "least_change_taken_as_resolved": "1.45 J/m²"}, "contact potential": {"bar": "missed, with an error in a change of 0.41 eV, against a bar of 0.30 and 0.82 for predicting no change", "least_change_taken_as_resolved": "0.45 eV"}}}, "warnings": ["Nothing tests whether the two crystals would react, or whether this interface could be grown. Other faces, endings or oxygen contents can give very different values."], "caution": "Some of these results are doubtful; see the notes after them.", "substrate": {"formula": "NiGe", "space_group": "Pnma", "lattice_lengths_A": [5.315, 3.426, 5.777], "face": "(001)", "cells_in_the_ending": 1, "outer_planes_before_relaxing": "Ge, Ni at 0.6 Å, Ni at 1.3 Å, Ge at 1.9 Å", "bare_work_function_eV": 4.55}, "film": {"formula": "CrB", "space_group": "Cmcm", "lattice_lengths_A": [2.905, 7.79, 2.899], "face": "(021)", "cells_in_the_ending": 1, "outer_planes_before_relaxing": "B, Cr₂ at 0.9 Å, B at 1.8 Å, B at 2.3 Å", "note": "The lattice lengths are the unstrained crystal's, and the bare levels the strained film's.", "bare_work_function_eV": 5.43}, "fit": "4 cells of CrB(021) on 3 of NiGe(001), with [31-2] along [1-10], in 54.6 Å² and 128 atoms; the film is strained by +1.4% and −4.5% in the plane and +0.9% along its normal", "values": {"work_of_separation_J_per_m2": 3.67, "shortest_distance_across_A": 1.98, "contact_potential_eV": 0.88}, "standard_errors": {}, "definitions": {"work_of_separation_J_per_m2": "The energy to part the interface into two relaxed slabs, with the film still strained.", "shortest_distance_across_A": "The shortest distance between an atom of the substrate and one of the film.", "contact_potential_eV": "The film's work function less the substrate's, on the bare faces that join."}, "search": ["the learned potential PET-MAD, with D3's dispersion, relaxed 48 placings of 3 pairs of endings, and has a work of separation of 3.79 J/m² for this one", "NiGe ends, before relaxing and in one cell of its face, in Ge, Ni at 0.6 Å, Ni at 1.3 Å, Ge at 1.9 Å", "CrB ends, before relaxing and in one cell of its face, in B, Cr₂ at 0.9 Å, B at 1.8 Å, B at 2.3 Å"], "other_endings": ["in the same DFT with CrB ending in Cr₂, B at 1.0 Å, B at 1.5 Å, Cr₂ at 2.4 Å, which ranks 0.38 J/m² behind: contact potential +0.23 eV and work of separation 3.90 J/m² (its joined cell's furthest atom, of Ni, moved 1.34 Å; less sure, for a rearranged joined cell)", "in the same DFT with CrB ending in B, B at 0.6 Å, Cr₂ at 1.4 Å, B at 2.3 Å, which ranks 0.42 J/m² behind: contact potential +0.95 eV and work of separation 3.80 J/m² (its joined cell's furthest atom, of Ni, moved 1.13 Å)"], "bonding": "shortest distance across 1.98 Å (B–Ni, the film's atom first); contacts within 1.17 times their covalent radii and 0.7 Å of both atoms' shortest: B–Ni 16.5 per nm² at 1.98–2.42 Å, B–Ge 5.5 per nm² at 2.09–2.33 Å, Cr–Ge 12.8 per nm² at 2.36–2.63 Å, Cr–Ni 12.8 per nm² at 2.42–2.80 Å", "structure": {"cell_A": [[3.426, 5.315, 0.0], [-6.851, 5.315, 0.0], [0.0, 0.0, 35.84]], "symbols": "Ge Ni Ni Ge Ge Ni Ni Ge Ge Ni Ni Ge Ge Ni Ni Ge Ge Ni Ni Ge Ge Ni Ni Ge Ge Ni Ni Ge Ge Ni Ni Ge Ge Ni Ni Ge Ge Ni Ni Ge Ge Ni Ni Ge Ge Ni Ni Ge B Cr Cr B B Cr Cr B B Cr Cr B B Cr Cr B B Cr Cr B B Cr Cr B B Cr Cr B B Cr Cr B B Cr Cr B B Cr Cr B B Cr Cr B B Cr Cr B B Cr Cr B B Cr Cr B B Cr Cr B B Cr Cr B B Cr Cr B B Cr Cr B B Cr Cr B B Cr Cr B", "substrate_atoms": 48, "positions_from_the_learned_potential_A": [[-2.56, 6.93, 6.73], [-0.85, 5.44, 7.28], [-0.85, 8.03, 7.85], [-2.57, 9.6, 8.38], [-0.85, 6.37, 9.48], [-2.57, 7.96, 10.05], [-5.99, 5.28, 10.7], [-4.28, 3.68, 11.34], [-2.58, 6.94, 12.36], [-0.81, 5.37, 12.93], [-0.76, 8.1, 13.51], [-2.57, 9.44, 14.43], [-0.64, 6.44, 15.06], [-2.37, 8.16, 16.63], [-6.28, 5.44, 16.66], [-4.08, 4.57, 17.06], [0.86, 1.62, 6.73], [-4.28, 5.44, 7.28], [-4.28, 8.03, 7.85], [0.86, 4.29, 8.38], [-4.28, 6.37, 9.48], [0.86, 2.65, 10.05], [0.86, 5.28, 10.7], [-4.28, 8.99, 11.34], [0.82, 1.58, 12.34], [-4.31, 5.34, 13.09], [-4.34, 7.98, 13.55], [0.8, 4.17, 14.25], [-4.16, 6.53, 15.39], [0.66, 2.48, 15.89], [0.56, 4.98, 16.67], [-4.49, 8.88, 17.07], [0.86, 6.93, 6.73], [2.57, 5.44, 7.28], [-0.85, 2.71, 7.85], [-2.57, 4.29, 8.38], [-0.85, 1.05, 9.48], [-2.57, 2.65, 10.05], [-2.57, 5.28, 10.7], [-0.86, 3.68, 11.34], [0.9, 6.94, 12.29], [2.57, 5.27, 13.0], [-0.9, 2.62, 13.63], [-2.5, 4.35, 14.3], [-1.05, 0.82, 15.21], [-0.07, 7.41, 17.05], [-2.05, 5.54, 16.6], [-1.48, 3.12, 16.54], [1.53, 3.56, 29.11], [0.6, 1.83, 28.39], [-3.67, 7.92, 28.22], [1.45, 3.54, 27.4], [-0.18, 3.06, 26.87], [-3.67, 9.32, 26.1], [-5.34, 7.42, 25.85], [-0.25, 3.05, 25.1], [-3.58, 7.9, 24.54], [1.51, 3.52, 23.75], [-2.73, 9.6, 23.55], [-3.64, 7.88, 22.77], [-5.26, 7.42, 22.2], [-0.17, 3.04, 21.4], [-4.4, 9.12, 21.18], [-5.33, 7.42, 20.42], [-0.08, 1.63, 19.79], [-3.53, 7.84, 19.16], [0.75, 3.35, 18.88], [-2.67, 9.52, 18.18], [0.67, 6.22, 29.11], [-0.26, 4.48, 28.39], [2.32, 5.26, 28.22], [0.59, 6.2, 27.4], [-1.04, 5.72, 26.87], [-1.1, 1.35, 26.1], [0.65, 4.76, 25.85], [-1.11, 5.7, 25.1], [2.41, 5.24, 24.54], [0.65, 6.18, 23.75], [-0.16, 1.63, 23.55], [2.36, 5.22, 22.76], [0.75, 4.75, 22.2], [-1.01, 5.69, 21.44], [1.61, 6.46, 21.19], [0.69, 4.73, 20.44], [-0.95, 4.28, 19.85], [2.44, 5.24, 19.04], [-0.02, 6.01, 19.0], [-0.06, 1.58, 18.01], [-3.61, 3.56, 29.11], [-1.12, 7.14, 28.39], [-1.96, 2.6, 28.22], [-3.69, 3.54, 27.4], [-1.89, 8.38, 26.87], [-1.95, 4.01, 26.1], [-0.21, 7.42, 25.85], [-1.97, 8.36, 25.1], [-1.87, 2.58, 24.54], [-3.63, 3.52, 23.75], [-1.02, 4.28, 23.55], [-1.91, 2.56, 22.76], [-0.11, 7.41, 22.22], [-1.88, 8.35, 21.45], [-2.68, 3.8, 21.21], [-0.16, 7.39, 20.49], [-1.79, 6.9, 19.9], [-1.84, 2.55, 19.03], [-0.92, 8.6, 19.03], [-1.01, 4.42, 18.11], [-4.47, 6.22, 29.11], [-5.4, 4.48, 28.39], [-2.82, 5.26, 28.22], [-4.55, 6.2, 27.4], [-6.17, 5.72, 26.87], [-2.81, 6.66, 26.1], [-4.49, 4.76, 25.85], [-6.25, 5.7, 25.1], [-2.72, 5.24, 24.54], [-4.48, 6.18, 23.75], [-1.87, 6.94, 23.55], [-2.78, 5.22, 22.77], [-4.4, 4.76, 22.22], [-6.17, 5.71, 21.41], [-3.54, 6.46, 21.22], [-4.47, 4.74, 20.47], [-2.66, 9.59, 19.89], [-2.72, 5.21, 19.14], [-5.18, 5.99, 18.96], [-1.85, 6.87, 18.14]], "relaxed_positions_A": [[-2.56, 6.93, 6.73], [-0.85, 5.44, 7.28], [-0.85, 8.03, 7.85], [-2.57, 9.6, 8.38], [-0.85, 6.37, 9.48], [-2.57, 7.96, 10.05], [-5.99, 5.28, 10.7], [-4.28, 3.68, 11.34], [-2.57, 6.95, 12.36], [-0.81, 5.36, 12.94], [-0.77, 8.11, 13.52], [-2.57, 9.46, 14.43], [-0.63, 6.44, 15.06], [-2.4, 8.14, 16.61], [-6.26, 5.46, 16.68], [-4.07, 4.55, 17.09], [0.86, 1.62, 6.73], [-4.28, 5.44, 7.28], [-4.28, 8.03, 7.85], [0.86, 4.29, 8.38], [-4.28, 6.37, 9.48], [0.86, 2.65, 10.05], [0.86, 5.28, 10.7], [-4.28, 8.99, 11.34], [0.84, 1.59, 12.34], [-4.32, 5.34, 13.1], [-4.32, 7.98, 13.56], [0.8, 4.17, 14.25], [-4.15, 6.55, 15.41], [0.62, 2.5, 15.9], [0.58, 5.01, 16.69], [-4.51, 8.87, 17.09], [0.86, 6.93, 6.73], [2.57, 5.44, 7.28], [-0.85, 2.71, 7.85], [-2.57, 4.29, 8.38], [-0.85, 1.05, 9.48], [-2.57, 2.65, 10.05], [-2.57, 5.28, 10.7], [-0.86, 3.68, 11.34], [0.9, 6.95, 12.3], [2.59, 5.27, 13.01], [-0.89, 2.61, 13.61], [-2.5, 4.36, 14.27], [-1.06, 0.83, 15.23], [-0.08, 7.4, 17.05], [-2.05, 5.55, 16.61], [-1.52, 3.14, 16.54], [1.55, 3.56, 29.17], [0.62, 1.82, 28.45], [-3.65, 7.91, 28.27], [1.47, 3.53, 27.45], [-0.16, 3.06, 26.93], [-3.65, 9.32, 26.16], [-5.32, 7.41, 25.91], [-0.23, 3.04, 25.16], [-3.56, 7.89, 24.59], [1.53, 3.52, 23.81], [-2.71, 9.59, 23.6], [-3.63, 7.88, 22.81], [-5.24, 7.41, 22.24], [-0.16, 3.03, 21.46], [-4.4, 9.11, 21.22], [-5.33, 7.41, 20.46], [-0.09, 1.62, 19.84], [-3.52, 7.83, 19.17], [0.75, 3.32, 18.92], [-2.68, 9.5, 18.19], [0.69, 6.22, 29.17], [-0.24, 4.48, 28.45], [2.34, 5.25, 28.27], [0.61, 6.19, 27.45], [-1.01, 5.72, 26.93], [-1.08, 1.34, 26.16], [0.67, 4.76, 25.91], [-1.09, 5.7, 25.16], [2.44, 5.23, 24.59], [0.68, 6.17, 23.81], [-0.14, 1.62, 23.6], [2.38, 5.22, 22.81], [0.76, 4.75, 22.24], [-1.0, 5.68, 21.48], [1.61, 6.45, 21.22], [0.69, 4.72, 20.47], [-0.94, 4.26, 19.87], [2.46, 5.23, 19.06], [-0.02, 6.0, 19.02], [-0.07, 1.58, 18.03], [-3.59, 3.56, 29.17], [-1.09, 7.14, 28.45], [-1.94, 2.6, 28.27], [-3.67, 3.53, 27.45], [-1.87, 8.37, 26.93], [-1.93, 4.0, 26.16], [-0.18, 7.41, 25.91], [-1.95, 8.36, 25.16], [-1.85, 2.58, 24.59], [-3.61, 3.52, 23.81], [-0.99, 4.28, 23.6], [-1.9, 2.56, 22.81], [-0.09, 7.4, 22.26], [-1.87, 8.34, 21.5], [-2.67, 3.79, 21.23], [-0.16, 7.39, 20.52], [-1.77, 6.9, 19.92], [-1.82, 2.55, 19.04], [-0.92, 8.6, 19.06], [-1.0, 4.41, 18.12], [-4.45, 6.22, 29.17], [-5.38, 4.48, 28.45], [-2.79, 5.25, 28.27], [-4.52, 6.19, 27.45], [-6.15, 5.72, 26.93], [-2.79, 6.66, 26.16], [-4.47, 4.76, 25.91], [-6.23, 5.7, 25.16], [-2.7, 5.23, 24.59], [-4.46, 6.17, 23.81], [-1.85, 6.94, 23.6], [-2.76, 5.22, 22.81], [-4.38, 4.75, 22.26], [-6.15, 5.7, 21.47], [-3.54, 6.46, 21.24], [-4.47, 4.74, 20.51], [-2.66, 9.57, 19.92], [-2.7, 5.21, 19.16], [-5.2, 5.97, 19.0], [-1.85, 6.88, 18.15]], "largest_force_eV_per_A": 0.013}, "notes_on_the_results": {"warnings": ["The joined cell has rearranged, moving an atom of Ni in NiGe by 1.6 Å, and another search could end elsewhere."]}, "run_times": ["structure search with the learned potential PET-MAD and D3 (128 atoms): 265 s on 16 vCPUs (AMD EPYC).", "r²SCAN+rVV10 relaxation of a slab in our DFT code, 7 runs (48 to 128 atoms): 45 to 314 s each on 16 vCPUs (AMD EPYC, Intel Xeon).", "r²SCAN+rVV10 single point of a slab in our DFT code, 7 runs (48 to 128 atoms): 58 to 385 s each on 16 vCPUs (AMD EPYC, Intel Xeon)."]}